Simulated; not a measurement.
{"formula": "LaCoAsN", "space_group": "P4/nmm", "property": "surface energy and work function", "of": {"face": "(1 0 0)", "termination": "LaCoAsN, with LaCoAsN at 1.94 Å beneath it as cut"}, "method": {"name": "r²SCAN on a slab", "program": "dft", "known_error": "In our r²SCAN tests on four faces of Fe and Ni, work functions were 0.25 to 1.0 eV too low, and Fe's mean surface energy matched measurement; other magnets' are untested."}, "notes": ["The slab was started in the crystal's magnetic order, and no other was tried at the face.", "The surface stress is rough: in our test on one face of a metal, it went from 0.8 to 1.9 N/m with the mesh and the thickness.", "The moments are sizes, for each element's outermost atoms, however deep those lie. Each is within a sphere whose radius is about 0.4 of its atom's shortest bond, so a change in that bond at the face changes the value by that alone.", "The slab is bare and stoichiometric. A learned potential (PET-OMat) chose its cut and starting positions, from which r²SCAN relaxed it. A reconstruction may have been missed, and no other thickness was tried.", "The remaining notes are on the crystal's structure and ground state.", "r²SCAN can give a metal moments that are too large, or that the real one lacks, and can choose the wrong order."], "caution": "Some of these results are doubtful; see the notes after them.", "structure": {"origin_choice": 2, "cell": {"a": 3.882, "c": 8.372}, "sites": [["La", "2c", 0.25, 0.25, 0.3384], ["Co", "2a", 0.75, 0.25, 0], ["As", "2c", 0.25, 0.25, 0.8564], ["N", "2c", 0.25, 0.25, 0.6277]], "relaxed_in": "r²SCAN", "starting_structure": "a guess, made by putting other elements into another crystal's structure, and relaxing or resizing it with learned potentials", "slab": {"atoms": 24, "thickness_A": 11.6, "surface_cell": {"a": 3.88, "b": 8.37, "gamma": 90.0}}}, "values": {"surface_energy_J_per_m2": 1.41, "work_function_eV": 3.09, "tensile_surface_stress_averaged_over_directions_N_per_m": -0.4, "outer_atoms_move_out_from_slab_middle_A": {"La": -0.23, "Co": -0.16, "As": 0.19, "N": -0.27}, "moment_within_spheres_of_topmost_atoms_μB": {"Co": 1.25}, "their_moment_within_spheres_in_the_crystal_μB": {"Co": 0.65}}, "ground_state": {"method": "r²SCAN", "program": "dft", "energy_above_hull_meV_per_atom": 0, "magnetic_order": "ferromagnetic", "kind_of_order_is_decided_in_this_method": false}, "notes_on_the_results": {"notes": ["Those differ slightly, which adds to the error of any difference between the runs, and can by itself fail a check.", "The cut breaks 12.3 La–As (3.19 Å), 12.3 La–La (3.85 to 3.88 Å), 12.3 La–N (2.76 Å), 6.2 Co–As (2.28 Å) and 6.2 Co–Co (2.75 Å) bonds per nm², for the two new faces together.", "The remaining notes are on the crystal's structure and ground state.", "The magnetic order is undecided, since the lowest states are too close to rank with confidence."]}, "run_times": {"this_property": ["The learned potential PET-OMat, first guess at the structure, which DFT may not use (8 atoms): 11 s on 4 vCPUs (AMD EPYC).", "The learned potential PET-OMat, screening and relaxations of candidate slabs, 3 runs (at most 96 atoms): from 23 s (1 face) to 3.7 min (13 faces) on 16 vCPUs (AMD EPYC), summing to 4.8 min.", "r²SCAN relaxation in a fixed cell, 3 runs (spin-polarised, cell with vacuum): from 61 s (16 atoms, 100 k-points, 4 steps) to 3.5 min (24 atoms, 40 k-points, 8 steps) on 16 vCPUs (Intel Xeon), summing to 7.9 min.", "r²SCAN single point, 7 runs (spin-polarised): from 28 s (8 atoms, 1,568 k-points) to 2.0 min (24 atoms, 84 k-points, cell with vacuum) on 16 vCPUs (Intel Xeon), summing to 9.2 min.", "r²SCAN relaxation in a fixed cell, with its SCF unconverged (24 atoms, 40 k-points, spin-polarised, cell with vacuum): 9.3 min on 16 vCPUs (Intel Xeon).", "r²SCAN relaxation in a fixed cell (24 atoms, 40 k-points, spin-polarised, cell with vacuum, 10 steps): 48 min on 32 vCPUs (Intel Xeon).", "Together these used 34 vCPU-hours.", "These runs were for 4 cuts of its faces together."]}}